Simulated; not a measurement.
{"guest": "Mo", "face": "Mo₃Si(110)", "about": "Mo in place of Si, from the face inwards. That bears on whether it gathers at the face of a growing film of Mo3Si, or is buried in it. The face was cut from the crystal with a = 4.89 Å, with Si outermost.", "method": "Plane-wave PAW DFT in VASP 6.6.1, with its usual datasets at 450 eV. rev-vdW-DF2 made the structures, from the proposals of the learned potential PET-MAD. RPBE, BEEF-vdW and r²SCAN+rVV10 are single points on those, with all lengths scaled to each one's own lattice. The face is an ideal one, in a small cell with no other defect, and energies are electronic unless they say otherwise. The slab is Mo36Si16, 10.1 Å thick with its lowest 16 atoms held, in a cell of 0.68 nm² by 23.9 Å. Its k-mesh is 3×3 for structures and 4×4 shifted for energies, which are extrapolated from a Gaussian smearing of 0.2 eV, and have a dipole correction. The slab's runs have no spin, and each state was tested for a magnet from one start in rev-vdW-DF2. Against rev-vdW-DF2's, lengths are +0.8% in RPBE, +0.4% in BEEF-vdW, -0.2% in r²SCAN+rVV10. The guest is counted from solid Mo, and the atom that it replaces from solid Si, which needn't be in equilibrium with this compound.", "search": "One Si atom was replaced in each of 2 of its planes. At each site, PET-MAD relaxed 32 starts up to 1.5 Å off the site, and DFT the lowest one or two that stayed within 2.4 Å of it and left the other atoms on theirs. Any structure in which whole planes of the film had slid was set aside, even if lower, since these values are for the unfaulted film. The guest may be lower between the atoms, on top of the face, or where a neighbour has filled the site, none of which is sought here, and nor is any barrier.", "known_errors": ["Our check against measurements, mostly quoted ones, had only lone atoms in pure metals, with no halogen and only two on a lattice site. It added the interstitials' zero-point energies. For the deepest H's energy against the enthalpy of solution in the bulk, in 14 cases (H), rev-vdW-DF2 was off by a mean 0.11 eV (24% of their mean size), and by 21% in the changes between them, which met our mark. The first figure is 42% in RPBE, 52% in BEEF-vdW and 23% in r²SCAN+rVV10. For the face's state against the deepest, beside the enthalpy of segregation, in 15 cases (C, S, Si and H), rev-vdW-DF2 was off by a mean 0.29 eV (23% of their mean size), and by 56% in the changes between them, which missed our mark. The first figure is 25% in RPBE, 25% in BEEF-vdW and 30% in r²SCAN+rVV10. Those on a lattice site were off by 0.70 eV (50%) and 0.75 eV (79%), against measurements that we had marked beforehand as weak.", "In random samples, the differences between a case's states and tops moved by a mean 0.01 eV (1% of their mean size) and at most 0.10 eV, in 174 cases, with two more k-points each way in rev-vdW-DF2. Lone atoms' formation energies then moved by a mean 0.01 eV (1% of their mean size) and at most 0.14 eV, in 171 cases. The Bader charges' grid wasn't tested.", "Our DFT code, a second code with its own datasets, differed on the energies between states and tops by a mean 0.02 eV (1% of their mean size) and at most 0.14 eV, in 122 cases, and in r²SCAN+rVV10 by a mean 0.02 eV (1% of their mean size) and at most 0.15 eV, in 122 cases. It didn't repeat the formation energies.", "On lattice sites, a larger slab moved those differences in rev-vdW-DF2 by a mean 0.11 eV (13% of their mean size) and at most 0.53 eV, in 18 cases, and the formation energies by a mean 0.09 eV (5% of their mean size) and at most 0.59 eV, in 20 cases.", "Between the atoms, a larger slab moved those differences in rev-vdW-DF2 by a mean 0.08 eV (4% of their mean size) and at most 0.37 eV, in 9 cases, and the formation energies by a mean 0.05 eV (4% of their mean size) and at most 0.20 eV, in 9 cases.", "With three times the starts, on the same potential, 1 of 119 states and 1 of 15 tops were new or over 0.05 eV lower."], "sites": [{"site_under_the_outermost_atoms_Å": 0.0, "the_guest_lies": "in the site", "formation_energy_eV": {"rev-vdW-DF2": 2.67, "RPBE": 2.61, "BEEF-vdW": 2.61, "r²SCAN+rVV10": 2.93, "range": "0.32 eV, 12% of their mean size", "signs": "agree"}, "energy_over_that_at_3.2_Å_eV": {"rev-vdW-DF2": 0.58, "RPBE": 0.53, "BEEF-vdW": 0.47, "r²SCAN+rVV10": 0.6, "range": "0.13 eV, 24% of their mean size", "signs": "agree"}, "in_rev-vdW-DF2": {"move_off_the_site_Å": 0.23, "height_over_the_clean_face's_outermost_atoms_Å": 0.17, "nearest_neighbours_Å": {"Mo": [2.56, 2.56, 2.56, 2.63, 2.91, 2.91]}, "bader_charge_e": -0.11, "largest_move_of_a_film_atom_Å": 0.1, "it_and_its_neighbours_Å": "Mo 0.00 0.00 0.17; Mo 1.80 1.66 -0.57; Mo 0.56 -0.40 -2.30; Mo -0.97 -2.25 -0.57; Mo 2.07 -1.46 -0.54; Mo -0.91 2.15 -1.56; Mo -2.33 0.14 -1.56"}}, {"site_under_the_outermost_atoms_Å": 3.2, "the_guest_lies": "in the site", "formation_energy_eV": {"rev-vdW-DF2": 2.09, "RPBE": 2.07, "BEEF-vdW": 2.14, "r²SCAN+rVV10": 2.34, "range": "0.27 eV, 12% of their mean size", "signs": "agree"}, "in_rev-vdW-DF2": {"move_off_the_site_Å": 0.07, "height_over_the_clean_face's_outermost_atoms_Å": -3.16, "nearest_neighbours_Å": {"Mo": [2.67, 2.74, 2.74, 2.76, 2.77, 2.78, 2.78, 2.8, 2.8, 2.81, 2.82, 2.82]}, "bader_charge_e": 0.0, "largest_move_of_a_film_atom_Å": 0.09, "it_and_its_neighbours_Å": "Mo 0.00 0.00 -3.16; Mo -2.07 1.46 -2.34; Mo 2.13 0.00 -1.45; Mo 0.71 -2.01 -1.45; Mo 2.12 -1.50 -4.08; Mo -0.64 0.45 -0.50; Mo 2.12 1.54 -4.08; Mo -0.74 -2.51 -4.08; Mo 0.63 2.60 -2.35; Mo -2.25 -1.46 -2.35; Mo 0.72 -0.51 -5.83; Mo -0.73 2.02 -4.99; Mo -2.15 0.02 -4.99"}}], "run_times": ["rev-vdW-DF2 single points on a crystal at several volumes in VASP, 3 runs (1 to 8 atoms): 353 to 710 s each on 16 vCPUs (AMD EPYC).", "RPBE single points on a crystal at several volumes in VASP, 3 runs (1 to 8 atoms): 23 to 120 s each on 16 vCPUs (AMD EPYC).", "BEEF-vdW single points on a crystal at several volumes in VASP, 3 runs (1 to 8 atoms): 395 to 517 s each on 16 vCPUs (AMD EPYC, Intel Xeon).", "r²SCAN+rVV10 single points on a crystal at several volumes in VASP, 3 runs (1 to 8 atoms): 94 to 455 s each on 16 vCPUs (AMD EPYC).", "a search with the learned potential PET-MAD, 3 runs (52 atoms): 38 to 71 s each on 16 vCPUs (AMD EPYC).", "rev-vdW-DF2 relaxation of a slab in VASP, with the learned potential PET-MAD choosing the steps, 4 runs (52 atoms): 652 to 1,158 s each on 16 vCPUs (AMD EPYC).", "rev-vdW-DF2 single point on a slab in VASP, with Bader's charges by critic2, 3 runs (52 atoms): 709 to 908 s each on 16 vCPUs (AMD EPYC).", "RPBE, BEEF-vdW and r²SCAN+rVV10 single points on a slab in VASP, 3 runs (52 atoms): 2,547 to 3,729 s each on 16 vCPUs (AMD EPYC, Intel Xeon).", "rev-vdW-DF2 test for spin in VASP, 3 runs (52 atoms): 1,137 to 1,994 s each on 16 vCPUs (AMD EPYC)."]}